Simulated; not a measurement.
{"formula": "C20H25NO4", "space_group": "P1", "property": "refractive index and optical absorption", "method": {"name": "r²SCAN+rVV10 by independent particles, moved to HSE06's gap, without excitons, local fields, phonons or spin–orbit coupling", "program": "dft", "known_error": "In our tests on three crystals of molecules or rare-gas atoms the refractive index was 6 to 9% too high, partly because their relaxed cells are denser than the measured ones."}, "notes": ["Local fields, which are strong in a molecule or a molecular ion, would lower the index most along its bonds, and can halve the birefringence, though they hardly changed a carbonate's.", "The onsets rest on HSE06's gap, which is too narrow in such crystals, and leave out excitons, which lower a real edge and so take back much of that error, or reverse it. In our two tests, that gap lay 0.3 and 0.4 eV above the measured edge of absorption.", "Coordinates of k are in the reciprocal axes of the conventional cell.", "The remaining notes are on the crystal's structure and ground state.", "In a crystal of molecules, the gap in r²SCAN+rVV10 was typically 35 to 45% narrower than by G₀W₀ in our tests."], "structure": {"cell": {"a": 6.197, "b": 6.277, "c": 11.754, "alpha": 100.54, "beta": 97.39, "gamma": 92.37}, "sites": [["C", "1a", 0, 0, 0], ["C", "1a", 0.0142, 0.1243, 0.8036], ["C", "1a", 0.0283, 0.3862, 0.6881], ["C", "1a", 0.0513, 0.1873, 0.9376], ["C", "1a", 0.087, 0.5668, 0.6334], ["C", "1a", 0.1478, 0.2942, 0.7678], ["C", "1a", 0.1677, 0.8291, 0.9929], ["C", "1a", 0.2062, 0.9225, 0.5357], ["C", "1a", 0.2515, 0.3469, 0.3423], ["C", "1a", 0.3048, 0.6502, 0.6496], ["C", "1a", 0.3533, 0.3372, 0.8495], ["C", "1a", 0.3629, 0.8271, 0.6022], ["C", "1a", 0.4116, 0.3514, 0.0574], ["C", "1a", 0.4247, 0.3956, 0.2686], ["C", "1a", 0.4908, 0.6375, 0.2938], ["C", "1a", 0.6174, 0.2565, 0.2851], ["C", "1a", 0.7715, 0.8963, 0.9506], ["C", "1a", 0.8073, 0.2741, 0.6693], ["C", "1a", 0.9305, 0.6637, 0.5658], ["C", "1a", 0.9907, 0.8391, 0.517], ["H", "1a", -0.0009, 0.0721, 0.0918], ["H", "1a", 0.0688, 0.9615, 0.775], ["H", "1a", 0.1159, 0.6962, 0.0338], ["H", "1a", 0.114, 0.4476, 0.3306], ["H", "1a", 0.1824, 0.7601, 0.9019], ["H", "1a", 0.1919, 0.1763, 0.3176], ["H", "1a", 0.254, 0.0613, 0.4998], ["H", "1a", 0.3291, 0.8941, 0.0368], ["H", "1a", 0.3211, 0.381, 0.4343], ["H", "1a", 0.3512, 0.728, 0.2685], ["H", "1a", 0.4152, 0.5072, 0.87], ["H", "1a", 0.4299, 0.5724, 0.6969], ["H", "1a", 0.4835, 0.2402, 0.8172], ["H", "1a", 0.5307, 0.892, 0.6172], ["H", "1a", 0.54, 0.6904, 0.3876], ["H", "1a", 0.5626, 0.0845, 0.2617], ["H", "1a", 0.6244, 0.6744, 0.2473], ["H", "1a", 0.6889, 0.291, 0.377], ["H", "1a", 0.6506, 0.0181, 0.9509], ["H", "1a", 0.7412, 0.29, 0.2318], ["H", "1a", 0.7241, 0.779, 0.0025], ["H", "1a", 0.7661, 0.8091, 0.8604], ["H", "1a", 0.7623, 0.6004, 0.5523], ["H", "1a", 0.8676, 0.9123, 0.465], ["H", "1a", 0.9469, 0.3197, 0.9642], ["O", "1a", 0.3088, 0.3306, 0.1486], ["O", "1a", 0.596, 0.4326, 0.0619], ["O", "1a", 0.646, 0.2936, 0.6034], ["O", "1a", 0.8003, 0.1323, 0.7451], ["N", "1a", 0.2842, 0.2694, 0.9541]], "relaxed_in": "r²SCAN+rVV10", "starting_structure": "a measured one from the Crystallography Open Database"}, "values": {"refractive_index_at_long_wavelengths": 1.68, "electronic_permittivity": 2.81, "refractive_index_at_589_nm": 1.72, "refractive_index_at_589_nm_by_polarisation": {"at 48° from c": 1.54, "at 29° from a": 1.73, "at 42° from c": 1.86}, "birefringence_at_long_wavelengths": 0.258, "birefringence_at_589_nm": 0.311, "abbe_number": 22, "onset_of_direct_absorption_at_1_per_μm_eV": 3.88, "onset_above_band_gap_eV": 0.05, "onset_of_direct_absorption_at_10_per_μm_eV": 3.88, "direct_absorption_at_589_nm_per_μm": 0, "efficiency_of_an_ideal_solar_cell_0.5_μm_thick_by_direct_absorption_percent": 0.1}, "ground_state": {"method": "r²SCAN+rVV10", "program": "dft", "energy_above_hull_meV_per_atom": 150, "magnetic_order": "none"}, "notes_on_the_results": {"notes": ["Every transition is moved up by 0.73 eV, which makes the least direct gap 3.88 eV, as in HSE06. The band gap in HSE06 is 3.82 eV, and without phonons nothing is absorbed between the two.", "The transition across r²SCAN+rVV10's least direct gap, at the zone-boundary point k = (0.5, 0, 0), is allowed: its Kane energy 2|p|²/m is 1.33 eV, as a mean over polarisations.", "Some polarisation reaches 1 per μm at 3.88 eV, and at 5.58 eV all of them do, a spread of 1.70 eV. The first polarisation lies at 29° from b and the last at 50° from c, 77° apart.", "Up to 11 eV, the mean ε₂, smoothed by 0.1 eV, has 5 peaks, of which the lowest in energy and the most prominent are 1.5 at 4.0 eV, 1.1 at 4.7 eV, 2.1 at 6.0 eV and 1.0 at 7.0 eV.", "The remaining notes are on the crystal's structure and ground state.", "Its volume ends 5% smaller than in the measured structure from which it began. The calculation leaves out thermal and zero-point expansion."]}, "run_times": {"this_property": ["HSE06 single point with band energies (50 atoms, 12 k-points, bands at 6 k-points): 19 s on 16 vCPUs (AMD EPYC).", "r²SCAN+rVV10 single point with independent-particle optics (50 atoms, 40 k-points, 20-point k-mesh for the optics, 181 bands, k·p interpolation between the k-points): 32 s on 16 vCPUs (AMD EPYC).", "r²SCAN+rVV10 single point with independent-particle optics (50 atoms, 40 k-points, 1 k-point for the optics, 68 empty bands): 26 s on 16 vCPUs (AMD EPYC).", "Together these used 21 vCPU-minutes."]}}